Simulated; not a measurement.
{"fragment": "SiHCl", "formula": "SiHCl", "face": "CoSi₂(110)", "about": "Part of a network of reactions for the thermal atomic layer deposition of CoSi2 on itself. The slab was cut from the crystal at rev-vdW-DF2's lattice (a = 5.349 Å), and is 7.6 Å thick, with its lowest 60% of atoms held and Co and Si outermost. In rev-vdW-DF2 its surface energy is 16% above that of the lowest face that was tried, (111), at chemical potentials midway between those of the film's equilibria with its two neighbouring solids. In rev-vdW-DF2's tests of this slab with Cl, CO and an adatom, a finer k-mesh than the energies' moved an energy of adsorption by up to 0.03 eV (1.8%), a wider cell (where the site was the same) by 0.02 eV (1.3%), and more held layers by 0.03 eV (1.8%), where the percentages are of those energies' mean size.", "method": "Plane-wave PAW DFT. rev-vdW-DF2 made the structures and vibrations, from starts that learned potentials proposed, and r²SCAN+rVV10, optB88-vdW and RPBE are single points on those structures. optB88-vdW is close kin to rev-vdW-DF2, so their agreement shows little, and RPBE has no dispersion, so it binds large fragments too weakly. A star marks what is adsorbed. Each fragment is alone in its cell on a clean face, where a film that grows is crowded and rough. Energies are electronic, with no zero-point energy unless they say so. The slab is Co30Si60, with its lowest 54 atoms held, in a cell of 1.21 nm² by 25 Å, with a dipole correction. Its k-mesh is 2×2 shifted for structures and 3×3 shifted for energies, which are extrapolated from a Gaussian smearing of 0.2 eV. Each energy had a search for lower electronic states. rev-vdW-DF2's also tested for a magnet, and the other methods have spin only where it found one. Free molecules and solids were relaxed in rev-vdW-DF2 too, in cells and meshes of their own, and each method has one cutoff for them and the slab. Atoms count as bonded within 1.22 times the sum of their covalent radii plus 0.1 Å, and hollows of different stacking aren't told apart. Wavenumbers are with the slab held still, so by the reduced mass the stretch of a bond to one of its atoms is too low, by up to about half where that atom is much the lighter.", "search": "The learned potential PET-MAD relaxed 40 starts, which were made by docking it at random sites. It then tried 16 changes to the lowest. Another learned potential relaxed 96 more starts. DFT relaxed 5 of the proposed structures.", "known_errors": ["Against 9 binding energies of H, O and small molecules on Ru, Rh and Ir, derived from measurements, the mean absolute error was 0.33 eV (29% of the mean size) in rev-vdW-DF2, 0.49 (43%) in r²SCAN+rVV10, 0.33 (29%) in optB88-vdW and 0.29 (25%) in RPBE. In rev-vdW-DF2, all of them were too strong. RPBE's error is mostly that of NH₃ and two alkanes, which it binds too weakly or not at all. In rev-vdW-DF2, 7 differences between them of over 0.2 eV (0.61 on average) were 25% off, and 100% had the right sign. So rev-vdW-DF2 missed our pass mark (0.2 eV and 25%, with differences under 50% off and 85% right in sign). Trends between faces are barely tested. No measured case had a halogen, a precursor or a large ligand, or was on Mo or a compound.", "A random 75 early fragments were searched again, about three times as hard and from another seed. In rev-vdW-DF2 that found a state over 0.1 eV lower (3% of a mean formation energy) in 6 of them, by at most 0.8 eV. The larger ones among them had had about 50 to 65 starts on PET-MAD, where later ones have 112."], "first_starts_that_became_something_else_on_PET-MAD": {"SiH* + Cl*": 4, "SiCl* + H*": 3}, "formation_energy_eV": {"reaction": "SiH4(g) + HCl(g) → SiHCl* + 2 H2(g)", "rev-vdW-DF2": -1.55, "r²SCAN+rVV10": -1.7, "optB88-vdW": -1.51, "RPBE": -1.01, "range": "0.69 eV, 48% of their mean size (0.19 eV without RPBE)", "signs": "agree"}, "in_rev-vdW-DF2": {"bonded": "Si to 1 Co and 2 Si", "bonds_to_the_slab_Å": {"Si1–Co(s)": [2.25], "Si1–Si(s)": [2.39, 2.91]}, "own_bonds_Å": {"Si1–H2": 1.49, "Si1–Cl3": 2.08}, "bader_charge_e": 0.07, "bader_charges_e": {"Si1": 1.44, "H2": -0.63, "Cl3": -0.73}, "work_function_eV": {"clean": 5.09, "with_it": 5.23}, "d_band_centre_of_the_bonded_atoms_when_clean_eV": -1.17, "largest_move_of_a_slab_atom_Å": 0.15, "wavenumbers_cm-1": "35 55 113 194 296 487 514 747 2143", "poses_and_their_eV_above_it_on_the_structures_mesh": [["Si to 1 Co and 2 Si", 0.0], ["Si to 1 Co and 2 Si; H to 1 Co", 0.02], ["Si to 1 Co and 1 Si", 0.06], ["Si to 2 Si", 0.23]], "structure_Å": "Si1 0.00 0.00 1.81; H2 -1.08 -0.89 2.32; Cl3 0.82 0.86 3.51; Co(s) 1.35 0.02 0.01; Si(s) 0.73 -2.19 0.03; Si(s) -0.59 1.53 0.06"}, "run_times": ["a search for a fragment's poses with the learned potential PET-MAD (93 atoms): 161 s on 16 vCPUs (AMD EPYC).", "relaxations with a learned potential, and not DFT (93 atoms): 17 s on one shared H100.", "rev-vdW-DF2 relaxation of a slab, 6 runs (90 to 93 atoms): 25 to 179 s each on 16 vCPUs (AMD EPYC, Intel Xeon).", "rev-vdW-DF2 single point on a slab, with a search for lower electronic states, 3 runs (90 to 93 atoms): 59 to 470 s each on 16 vCPUs (AMD EPYC, Intel Xeon).", "r²SCAN+rVV10 single point on a slab, with a search for lower electronic states, 2 runs (90 to 93 atoms): 132 to 440 s each on 16 vCPUs (AMD EPYC, Intel Xeon).", "optB88-vdW single point on a slab, with a search for lower electronic states, 2 runs (90 to 93 atoms): 75 to 154 s each on 16 vCPUs (Intel Xeon).", "RPBE single point on a slab, with a search for lower electronic states, 2 runs (90 to 93 atoms): 38 to 82 s each on 16 vCPUs (AMD EPYC, Intel Xeon).", "rev-vdW-DF2 force constants of an adsorbate by finite differences in the DFT code (93 atoms): 224 s on 16 vCPUs (AMD EPYC)."]}